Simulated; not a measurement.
{"formula": "Pd2Au", "space_group": "Immm", "property": "orbital make-up of the electronic states", "method": {"name": "r²SCAN, with Löwdin's projections of the states", "program": "our DFT code", "known_error": "In our tests on 61 crystals, our DFT code and VASP agreed within 0.05 eV on a centre and 1 point on a share nine times in ten, but another choice of orbitals often changes a share by 10 to 60% of itself, and typically moves a centre by 0.1 eV, or by 0.3 for an early metal's d and 0.7 for a metal's p."}, "notes": ["Our DFT code projects the states on free atoms' orbitals, made orthogonal by Löwdin's method, and our own script averages over energy, so counts and shares are approximate.", "A shell's centre is the mean energy of the middle 80% of its filled states, over all its element's atoms, and its marks are the means around their 10% and 90% points. Its count includes its share of the bonds, so a formally empty shell has one too.", "Energies are from the Fermi level, and states are counted down to −12 eV. A shell may have gaps between its marks, so its centre is a mean and needn't be a level. Weight in a distant band can pull a mark far out, and the centre too.", "Densities of states are of both spins, and are converged to about 5%, except beside narrow peaks and in dips. Those at the Fermi level are averaged over about 0.1 eV, so beside a steep edge they take in its tail.", "The rest of the states lies in shells that aren't named, such as most elements' outer s, or in no orbital, as between the atoms. Most metals' empty p shells aren't projected on, so their neighbours' counts and shares take in part of that weight.", "These states are calculated without spin–orbit coupling, which would split Au 5d."], "caution": "The crystal's structure or ground state is in some doubt; see the notes after the results.", "values": {"filled_shells": {"Pd 4d": {"electrons_per_atom": 9.3, "centre_eV": -2.13, "lower_mark_eV": -4.6, "upper_mark_eV": -0.4}, "Au 5d": {"electrons_per_atom": 9.7, "centre_eV": -3.94, "lower_mark_eV": -5.4, "upper_mark_eV": -1.2}}, "states_at_the_fermi_level_per_eV_per_atom": 1.1, "mean_states_per_eV_per_atom_in_ranges_from_the_fermi_level": {"−1.5 to 0 eV": 1.82, "−0.3 to 0 eV": 2.0, "0 to 0.3 eV": 0.64, "0 to 1.5 eV": 0.34}, "shares_at_the_fermi_level_percent": {"Pd 4d": 83, "Au 5d": 11, "the rest": 7}, "states_at_the_fermi_level_per_eV_per_atom_of_its_element": {"Pd 4d": 1.37, "Au 5d": 0.36}}, "structure": {"cell": {"a": 2.822, "b": 3.961, "c": 8.465}, "sites": [["Pd", "4i", 0, 0, 0.3321], ["Au", "2a", 0, 0, 0]], "relaxed_in": "r²SCAN", "starting_structure": "a calculated one from the Alexandria database"}, "ground_state": {"method": "r²SCAN", "program": "our DFT code", "energy_above_hull_meV_per_atom": 13, "magnetic_order": "ferromagnetic", "kind_of_order_is_decided_in_this_method": false}, "notes_on_the_results": {"notes": ["Within 1.5 eV of the Fermi level the density of states, per eV and atom and averaged over about 0.1 eV, is highest (2.44) at −0.35 eV. Within 1.5 eV of the Fermi level it is lowest (0.25) at +0.70 eV.", "The remaining notes are on the crystal's structure and ground state.", "The magnetic order is undecided, since the lowest states are too close to rank with confidence. DFT often gives a metal weak moments that the real one lacks, so this one's may not be real.", "Spin–orbit coupling takes the ground state's largest spin moment from 0.21 to 0.11 μB."]}, "run_times": {"this_property": ["Our DFT code, r²SCAN single point with density of states, 2 runs (3 atoms, 24×24×24 k-mesh for the density of states, spin-polarised): 29 s (13×13×13 k-mesh) and 76 s (20×20×20 k-mesh) on 16 vCPUs (AMD EPYC)."]}}